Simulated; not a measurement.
{"formula": "Au2Ga2SeS3", "space_group": "C2", "property": "second-order optical susceptibility", "method": {"name": "r²SCAN perturbation theory to third order, for the electrons at low frequency with the ions held", "program": "The DFT code, with our own scripts for the figures over directions", "known_error": "In our tests on 17 crystals with gaps over 1.5 eV in r²SCAN, a main entry was typically 15% from the one measured with infrared light and at worst 3 times it, in NaNO₂, and small entries were far rougher."}, "notes": ["The response has local fields but no excitons, and keeps r²SCAN's own gap, which is about 1.6 eV on its k-mesh, though a mesh can miss the band edges.", "d is half of χ⁽²⁾, in Voigt's notation with x along a, y along b and z normal to both. Symmetry, and Kleinman's at low frequency, gives the entries that aren't listed, and all change sign in the inverted crystal.", "A powder's d is Kurtz and Perry's root mean square over orientations, which ignores phase matching. The largest d is a size, without its sign.", "The values leave out spin–orbit coupling.", "The remaining notes are on the crystal's structure and ground state.", "The gap in r²SCAN is typically 20 to 30% too narrow, by our tests."], "caution": "Some of these results are doubtful; see the notes after them.", "values": {"powder_d_pm_per_V": 25.2, "largest_d_with_pump_and_harmonic_polarised_alike_pm_per_V": 42.7, "light_polarised_for_that_d": "at θ = 41° from z and φ = 72° from x", "d_pm_per_V": {"d23": -30.4, "d16": 16.1, "d22": -14.7, "d14": -13.9}, "refractive_indices_for_light_polarised": {"at θ = 85° from z and φ = 180° from x": 2.502, "along b": 2.699, "at θ = 5° from z and φ = 0° from x": 3.026}, "miller_ratio_pm_per_V": 0.089}, "structure": {"cell": {"a": 11.55, "b": 5.893, "c": 5.973, "beta": 118.02}, "sites": [["Au", "4c", 0.1381, 0, 0.9111], ["Ga", "4c", 0.1252, 0.6485, 0.3645], ["Se", "2a", 0, 0.4197, 0], ["S", "2b", 0, 0.8687, 0.5], ["S", "4c", 0.2265, 0.3803, 0.6779]], "relaxed_in": "r²SCAN", "starting_structure": "a calculated one from the Open Quantum Materials Database"}, "ground_state": {"method": "r²SCAN", "program": "dft", "energy_above_hull_meV_per_atom": 100, "magnetic_order": "none"}, "notes_on_the_results": {"notes": ["Miller's ratio is the powder's d over the cube of the mean linear susceptibility. The run bounds its own numerical error at 0.03 pm/V in an entry of d.", "A polar vibration, at 12i cm⁻¹, is too near zero to tell whether the crystal would distort.", "The remaining notes are on the crystal's structure and ground state.", "The crystal's relaxation moved far from the starting structure."]}, "run_times": {"this_property": ["r²SCAN DFPT Raman tensors and χ⁽²⁾ with their ground state (8 atoms, 4×4×4 k-mesh, 8×8×8 k-mesh for the density and further k-points of its own for the field's response): 7.3 min on 16 vCPUs (Intel Xeon)."]}}